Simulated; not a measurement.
{"formula": "Ru3Ir5", "space_group": "I-4m2", "property": "orbital make-up of the electronic states", "method": {"name": "r²SCAN, with Löwdin's projections of the states", "program": "our DFT code", "known_error": "In our tests on 61 crystals, our DFT code and VASP agreed within 0.05 eV on a centre and 1 point on a share nine times in ten, but another choice of orbitals often changes a share by 10 to 60% of itself, and typically moves a centre by 0.1 eV, or by 0.3 for an early metal's d and 0.7 for a metal's p."}, "notes": ["Our DFT code projects the states on free atoms' orbitals, made orthogonal by Löwdin's method, and our own script averages over energy, so counts and shares are approximate.", "A shell's centre is the mean energy of the middle 80% of its filled states, over all its element's atoms, and its marks are the means around their 10% and 90% points. Its count includes its share of the bonds, so a formally empty shell has one too.", "Energies are from the Fermi level, and states are counted down to −12 eV. A shell may have gaps between its marks, so its centre is a mean and needn't be a level. Weight in a distant band can pull a mark far out, and the centre too.", "Densities of states are of both spins, and are converged to about 5%, except beside narrow peaks and in dips. Those at the Fermi level are averaged over about 0.1 eV, so beside a steep edge they take in its tail.", "The rest of the states lies in shells that aren't named, such as most elements' outer s, or in no orbital, as between the atoms. Most metals' empty p shells aren't projected on, so their neighbours' counts and shares take in part of that weight.", "These states are calculated without spin–orbit coupling, which would split Ir 5d."], "structure": {"cell": {"a": 3.82, "c": 15.278}, "sites": [["Ru", "2a", 0, 0, 0], ["Ru", "4f", 0, 0.5, 0.1231], ["Ir", "2b", 0, 0, 0.5], ["Ir", "4e", 0, 0, 0.2509], ["Ir", "4f", 0, 0.5, 0.6252]], "relaxed_in": "r²SCAN", "starting_structure": "a calculated one from the Alexandria database"}, "values": {"filled_shells": {"Ru 4d": {"electrons_per_atom": 7.2, "centre_eV": -3.28, "lower_mark_eV": -6.4, "upper_mark_eV": -0.7}, "Ir 5d": {"electrons_per_atom": 7.8, "centre_eV": -3.93, "lower_mark_eV": -6.6, "upper_mark_eV": -1.0}}, "states_at_the_fermi_level_per_eV_per_atom": 0.88, "mean_states_per_eV_per_atom_in_ranges_from_the_fermi_level": {"−1.5 to 0 eV": 0.97, "−0.3 to 0 eV": 0.89, "0 to 0.3 eV": 0.88, "0 to 1.5 eV": 1.14}, "shares_at_the_fermi_level_percent": {"Ir 5d": 51, "Ru 4d": 44, "the rest": 5}, "states_at_the_fermi_level_per_eV_per_atom_of_its_element": {"Ru 4d": 1.02, "Ir 5d": 0.71}}, "ground_state": {"method": "r²SCAN", "program": "our DFT code", "energy_above_hull_meV_per_atom": 11, "magnetic_order": "none"}, "notes_on_the_results": {"notes": ["Within 1.5 eV of the Fermi level the density of states, per eV and atom and averaged over about 0.1 eV, is highest (1.56) at +1.20 eV. Within 1.5 eV of the Fermi level it is lowest (0.83) at +0.05 eV."]}, "run_times": {"this_property": ["Our DFT code, r²SCAN single point with density of states (8 atoms, 10×10×10 k-mesh, 18×18×18 k-mesh for the density of states): 46 s on 16 vCPUs (AMD EPYC)."]}}